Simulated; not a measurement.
{"formula": "La2NI2Cl", "space_group": "C2/m", "property": "relaxed structure and formation energy", "method": {"name": "r²SCAN+rVV10", "program": "dft", "known_error": "On layered crystals in our tests, it missed measured formation enthalpies by 0.08 eV per atom and volumes by 1.9% on average. Its competing phases and elements may have used any of our builds. Put on one zero, their energies agreed within 0.13 meV per atom in nine of ten, but about one magnetic run in fifty ended in another state."}, "notes": ["A learned potential took the relaxation's first steps, and DFT finished it. No distortion of lower symmetry was looked for, except any that an order of spins or orbitals brings, so the crystal may be unstable against one.", "The values with spin–orbit coupling rest on a further run, with no atom moved. All the others leave it out.", "The hull is built from a list of measured and predicted phases of these elements, in the same method. Most of those were relaxed by a learned potential and then loosely by DFT, which in a few left the potential's cell as it was.", "A label such as La1 counts that element's sites, in the structure's order.", "The gap of a halide in r²SCAN+rVV10 is typically 25 to 35% too narrow, by our tests.", "With spin–orbit coupling a gap in r²SCAN+rVV10 is usually too narrow, so it needn't be nearer the real one than the gap without."], "structure": {"cell": {"a": 17.006, "b": 4.19, "c": 11.543, "beta": 118.03}, "sites": [["La", "4i", 0.0896, 0, 0.4582], ["La", "4i", 0.3701, 0, 0.2227], ["N", "4i", 0.069, 0, 0.6477], ["I", "4i", 0.1541, 0, 0.02], ["I", "4i", 0.4363, 0, 0.7711], ["Cl", "4i", 0.2841, 0, 0.3934]], "relaxed_in": "r²SCAN+rVV10", "before_relaxation": {"source": "a calculated one from the Open Quantum Materials Database", "space_group": "C2/m", "cell": {"a": 18.172, "b": 4.196, "c": 11.878, "beta": 120.86}, "sites": [["La", "4i", 0.0836, 0, 0.4614], ["La", "4i", 0.3711, 0, 0.2216], ["N", "4i", 0.0679, 0, 0.6484], ["I", "4i", 0.1596, 0, 0.02], ["I", "4i", 0.4433, 0, 0.7657], ["Cl", "4i", 0.2945, 0, 0.3886]]}}, "values": {"formation_energy_eV_per_atom": -2.067, "energy_above_hull_meV_per_atom": 89, "cohesive_energy_eV_per_atom": 4.98, "band_gap_eV": 1.99, "gap_is_direct": false, "least_direct_gap_eV": 2.25, "density_g_per_cm3": 5.32, "volume_Å3_per_atom": 30.25, "magnetic_order": "none", "formation_energy_with_spin_orbit_eV_per_atom": -2.06, "band_gap_with_spin_orbit_eV": 1.83, "least_direct_gap_with_spin_orbit_eV": 2.0, "dimensions_of_bonding": 2, "is_polar": false, "nearest_neighbours_Å": {"La–N": 2.37, "La–Cl": 2.91, "La–I": 3.24}, "neighbours": {"La1": "2 N at 2.37 and 2.38 Å (81° apart), 3 Cl (2 at 2.91 and 1 at 3.72 Å), 2 I at 3.24 Å and 1 La at 3.60 Å", "La2": "2 N at 2.50 Å (114° apart), 1 Cl at 2.96 Å and 4 I (1 at 3.26, 1 at 3.30 and 2 at 3.37 Å)", "N": "4 La (1 at 2.37, 1 at 2.38 and 2 at 2.50 Å)", "I1": "3 La (1 at 3.30 and 2 at 3.37 Å)", "I2": "3 La (2 at 3.24 and 1 at 3.26 Å)", "Cl": "4 La (2 at 2.91, 1 at 2.96 and 1 at 3.72 Å)"}, "lowest_mixture_of_other_formulas": [{"formula": "La2NI3", "space_group": "P-1", "share_of_atoms": 0.667, "formation_energy_eV_per_atom": -1.859, "structure_is_by_analogy": true}, {"formula": "La2NCl3", "space_group": "Ibam", "share_of_atoms": 0.333, "formation_energy_eV_per_atom": -2.616, "structure_is_from": "the Materials Project"}], "energy_above_that_mixture_meV_per_atom": 44}, "notes_on_the_results": {"notes": ["Through its 2 N, 2 I and 3 Cl, La1 shares edges with 9 La, and a corner with 1 La. Through its 2 N, 4 I and 1 Cl, La2 shares edges with 8 La, and a corner with 1 La.", "The strongest bonds, judged by their lengths, form layers, and the shortest contact between those is La–Cl at 3.72 Å.", "The formation energy is relative to double hcp La, N₂ molecules, solid I₂ and Cl₂ molecules.", "The crystal lies 89 meV per atom above another structure of this formula, one from our own calculations in space group Ibam. That structure has a formation energy of −2.157 eV per atom and 28.4 Å³ per atom, and is listed with 12 atoms in its primitive cell. On its own mesh of k-points, that structure's gap is 3.0 eV in r²SCAN+rVV10.", "No moments survive from a start with parallel spins.", "The band gap is indirect, from the zone-boundary point k = (0.5, 0.5, 0) to the zone-boundary point k = (1, 0, 0). The least direct gap lies at a point near k = (0.58, 0, 0.29). Here k is in the reciprocal axes of the conventional cell."]}, "run_times": {"relaxation_and_ground_state": ["The learned potential PET-MAD, first guess at the structure, which DFT may not use (12 atoms): 10 s on 4 vCPUs (Intel Xeon).", "r²SCAN+rVV10 single point, 2 runs (12 atoms): 13 s (24 k-points) and 27 s (36 k-points, spin-polarised) on 4 vCPUs (Intel Xeon).", "r²SCAN+rVV10 relaxation, 2 runs (12 atoms): 8 s (36 k-points, 8 steps) and 12 s (108 k-points, 2 steps) on 16 vCPUs (AMD EPYC).", "r²SCAN+rVV10 single point with band energies, 2 runs (12 atoms, 36 k-points): 12 s (bands at 30 k-points) and 14 s (bands at 53 k-points) on 16 vCPUs (Intel Xeon).", "r²SCAN+rVV10+SOC single point with band energies, 2 runs (12 atoms, 24 k-points): 20 s (bands at 12 k-points) and 21 s (with a search for the band edges over many further k-points) on 16 vCPUs (Intel Xeon).", "Together these used 27 vCPU-minutes."]}}